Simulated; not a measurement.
{"formula": "Sr2CaPN", "space_group": "P4/mmm", "property": "elastic stiffness", "method": {"name": "r²SCAN, from the stresses under strains of about 1% with the atoms relaxed, at 0 K", "program": "dft", "known_error": "In our tests of r²SCAN on semiconductors and insulators without moments, the bulk modulus was typically 6% from the measured one (167 crystals), and the shear modulus 4%, mostly too high (57)."}, "notes": ["The constants are the independent ones, in Voigt's notation, with x along a and y in the plane of a and b.", "The first three moduli are a polycrystal's, as Hill's means of Reuss's and Voigt's bounds, and they give the sound speeds and the Debye temperature. The hydrostatic bulk modulus is a single crystal's, in the limit of zero pressure. The minimum conductivity is Cahill's estimate of what vibrations alone would carry in the same solid fully disordered, at high temperature, and isn't the crystal's.", "An elastically stable crystal can still have unstable vibrations."], "values": {"bulk_modulus_GPa": 58.0, "shear_modulus_GPa": 47.0, "young_modulus_GPa": 111, "poisson_ratio": 0.18, "elastically_stable": true, "elastic_constants_GPa": {"C11": 134, "C12": 14.9, "C13": 21.1, "C33": 140, "C44": 43.8, "C66": 34.9}, "density_g_per_cm3": 3.58, "hydrostatic_bulk_modulus_GPa": 58.0, "bulk_modulus_bounds_GPa": [58.0, 58.0], "shear_modulus_bounds_GPa": [46.1, 47.9], "universal_anisotropy_index": 0.2, "bulk_over_shear_modulus": 1.23, "young_moduli_along_x_y_z_GPa": [130, 130, 134], "linear_compressibilities_along_x_y_z_per_TPa": [5.96, 5.96, 5.33], "longitudinal_sound_speed_km_per_s": 5.8, "transverse_sound_speed_km_per_s": 3.62, "mean_sound_speed_km_per_s": 3.99, "debye_temperature_K": 411, "minimum_lattice_thermal_conductivity_W_per_m_K": 0.87}, "structure": {"cell": {"a": 5.053, "c": 4.723}, "sites": [["Sr", "2e", 0, 0.5, 0.5], ["Ca", "1a", 0, 0, 0], ["P", "1c", 0.5, 0.5, 0], ["N", "1b", 0, 0, 0.5]], "relaxed_in": "r²SCAN", "starting_structure": "a calculated one from the Alexandria database"}, "ground_state": {"method": "r²SCAN", "program": "dft", "energy_above_hull_meV_per_atom": 64, "magnetic_order": "none"}, "notes_on_the_results": {"notes": ["The remaining notes are on the crystal's structure and ground state.", "At its size, the gap in r²SCAN is typically 20 to 40% too narrow, by our tests, and can be under half the real one."]}, "run_times": {"this_property": ["r²SCAN relaxation in a fixed cell for the elastic constants, 2 runs (5 atoms, 384 k-points, 1 step): 8 to 9 s each on 16 vCPUs (Intel Xeon).", "r²SCAN relaxation in a fixed cell for the elastic constants, 2 runs (5 atoms, 384 k-points, 1 step): 19 s each on 4 vCPUs (Intel Xeon).", "Together these used 7.1 vCPU-minutes."]}}